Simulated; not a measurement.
{"property": "core-level binding energies and their shifts (XPS)", "surface": "bare C54-TiSi₂(001)", "species": "MeSH (methanethiol), adsorbed whole. Its S is bonded to 1 Ti of the surface.", "structure_from": "r²SCAN+rVV10 in our DFT code relaxed it, after a search with a learned potential. It's the lowest structure found in which the adsorbate stays whole, and its reactions, which may lead lower, weren't searched for. In that functional it lies at -1.17 eV from the clean slab and the free adsorbate.", "series": ["Core levels after adsorption of H2S and the thiols, RSH, on bare C54-TiSi₂(001), changing the group R", "Core levels after adsorption of MeSH on bare silicides and aluminides, changing the compound"], "slab": "The slab was cut from the bulk crystal, with 4 atomic layers. The lowest 2 are held at the bulk's places. Here its cell has 32 Ti, 64 Si, C, S and 4 H in all, on 1.57 nm², which makes 0.64 of the added species per nm². This four-layer slab takes a slight (2×1) distortion, which is calculated and not a measured one. The clean face is metastable, as a rearranged form of a slab of 96 atoms lies about 1.1 eV lower in r²SCAN+rVV10.", "definition": "A binding energy is the energy that takes one electron out of that atom's core shell, with the other electrons relaxed and the nuclei held, as in the main line of an X-ray photoelectron spectrum (XPS). It counts from the Fermi level. For a shift from a gas, the clean face's work function is added. A shift is this line less the other, so that a positive one is a higher binding energy. Its initial-state part is the change in the depth of the shell's Kohn–Sham level without a hole, and its final-state part is the rest, which is negative where the hole is better screened. Satellites, multiplets and vibrations are left out.", "method": "Plane-wave PAW DFT in VASP 6.6.1, in r²SCAN, RPBE and PBEsol, all on that one structure, with a cutoff of 450 eV, real-space projectors, Gaussian smearing of 0.15 eV, a Γ-centred 3×3 mesh, and the Coulomb kernel cut off across the vacuum. The PAW files are Ti_sv, Si_GW, C, S_GW and H. Each energy is the difference of two self-consistent total energies, with and without the hole (ΔSCF). The hole is spherical and has no spin, and the rest of the core is frozen. The runs have no spin. The electron goes to the Fermi level. Our own classical correction, for a charge and its mirror image with the calculated dipole, takes out the repulsion of the hole's periodic images. Charges are Bader's, from critic2, and count the hole's own. They're only a rough guide to a shift, since a hole makes its atom's basin swell, and the border between two atoms of one element moves easily. So a species' gain of Bader electrons overstates what the hole draws from the slab, most of all where its atom is bonded to the surface. A bond here is a distance within about 0.4 Å of the sum of two covalent radii.", "scale": "The calculation gives only differences, so each functional is made to match one measured line of each element, which no shift depends on: S 2p3/2 at 170.2 eV in H2S gas (as given by Jolly, 1980); C 1s at 290.84 eV in CH4 gas (as given by Wang and Chong, 2025); Ti 2p3/2 at 453.8 eV from the Fermi level in titanium (as given by the X-Ray Data Booklet); Si 2p3/2 at 107.1 eV in SiH4 gas (our estimate from the 107.3 eV that Ozaki et al., 2016 give for Si 2p, which we take for the doublet's centre).", "known_errors": "Our lab check was on faces of metals, clean and with atoms or small molecules. r²SCAN missed 19 measured shifts of the substrate's own top atoms by 0.07 eV on average, or 20% of their mean size (RPBE by 0.06 eV and PBEsol by 0.06 eV), and by 0.1 at most, and had the right sign in 15 of the 15 of 0.2 eV or more. It missed 34 binding energies by 0.20 eV on average, or 0.05% (RPBE by 0.26 eV and PBEsol by 0.27 eV), and by 0.7 at most. In a change of those from one species or surface to another it missed by 0.29 eV, or 23% of the changes' mean size. That met our own marks. It had no case like this one, with such a species on this sort of substrate, so these values' errors may be larger. The scale of Ti is set in a metallic crystal, and carries over to other materials less well. On such scales r²SCAN's binding energies of gases were off from measurements by -0.1 to +0.1 eV for Sn, -1.2 to -0.3 eV for Ti, -1.1 to -0.3 eV for Cr, +0.3 to +0.4 eV for Fe and +0.2 to +0.9 eV for Co (at most 0.3%), and no other element was tested. A distance between such a line and another element's has that error too, and shifts between like compounds should be surer. On the molecules by which we chose the PAW files, r²SCAN's shifts differed on average from those of all-electron PySCF, whose whole core relaxes, by 0.29 eV for S (6%; 6 molecules; 0.05 eV in the final-state part alone), 0.05 eV for C (1%; 10 molecules; 0.03 eV in the final-state part alone), 0.09 eV for Ti (3%; 3 molecules; 0.10 eV in the final-state part alone) and 0.18 eV for Si (7%; 6 molecules; 0.11 eV in the final-state part alone). In tests on Al, Cu or Ru, a line moved by 0.02 eV on average and 0.07 at most with the holes twice as far apart, at the same coverage (6 holes, in PBEsol); by 0.01 eV on average and 0.02 at most with a finer k-mesh (6 holes, in PBEsol); by 0.04 eV on average and 0.14 at most with a cutoff of 600 eV and exact projectors (6 holes, in r²SCAN). At the top of a tall species the holes' distance moved one by 0.11 eV. No thicker slab of a metal was tested. No shift of a surface species from a free molecule was checked against measurements, and such a one also has the error of the face's vacuum level. The lines are for this coverage, and include the field of the species in the other cells. In three PBEsol tests outside metals, a quarter of the coverage moved a line by 0.14 to 0.37 eV, or 14 to 27% of the species' change to the vacuum level. A line also depends on its structure: bonds 0.02 Å shorter moved one molecule's Hf 4f by 0.22 eV.", "substrate": {"about": "Its own lines are of a hole in a supercell of 108 atoms of the bulk crystal, at the slab's calculated lattice. The scales' crystals have lattices of their own, so even a pure metal's line can differ a little from the one that sets its scale.", "binding_energy_eV": {"Ti 2p3/2": {"r²SCAN": 453.35, "RPBE": 453.39, "PBEsol": 453.36}, "Si 2p3/2": {"r²SCAN": 98.97, "RPBE": 99.08, "PBEsol": 99.16}}, "clean_face's_work_function_eV": {"r²SCAN": 3.76, "RPBE": 3.66, "PBEsol": 3.84}, "work_function_with_the_species_in_r²SCAN_eV": 3.38}, "lines": [{"line": "S 2p3/2", "atom": "S1", "which_is": "S in MeSH, bonded to H and C, and to Ti of the surface", "atoms_like_it_with_itself": 1, "bond_lengths_ang": {"H": [1.35], "C": [1.82], "surface Ti": [2.57]}, "height_over_the_clean_face's_outermost_heavy_atom_ang": 2.6, "binding_energy_eV": {"r²SCAN": 164.07, "RPBE": 163.98, "PBEsol": 163.99}, "shifts": [{"from": "free MeSH's S bonded to H and C", "eV": {"r²SCAN": -1.63, "RPBE": -1.81, "PBEsol": -1.67}, "initial-state_part_in_r²SCAN_eV": 1.39, "final-state_part_in_r²SCAN_eV": -3.02}], "in_r²SCAN": {"bader_charge_without_and_with_the_hole_e": [-0.08, -0.19], "species'_gain_of_bader_electrons_with_the_hole": 0.68, "correction_for_the_hole's_images_already_included_eV": -0.01}}, {"line": "C 1s", "atom": "C2", "which_is": "C in MeSH, bonded to 3 H and S", "atoms_like_it_with_itself": 1, "bond_lengths_ang": {"H": [1.09, 1.09, 1.09], "S": [1.82]}, "height_over_the_clean_face's_outermost_heavy_atom_ang": 3.3, "binding_energy_eV": {"r²SCAN": 285.69, "RPBE": 285.6, "PBEsol": 285.58}, "shifts": [{"from": "free MeSH's C bonded to 3 H and S", "eV": {"r²SCAN": -2.15, "RPBE": -2.28, "PBEsol": -2.18}, "initial-state_part_in_r²SCAN_eV": 0.64, "final-state_part_in_r²SCAN_eV": -2.79}], "in_r²SCAN": {"bader_charge_without_and_with_the_hole_e": [-0.17, -1.12], "species'_gain_of_bader_electrons_with_the_hole": 0.65, "correction_for_the_hole's_images_already_included_eV": -0.03}}, {"line": "Ti 2p3/2", "atom": "Ti3", "which_is": "surface Ti bonded to 8 Si, and to S of the species", "atoms_like_it_with_itself": 1, "bond_lengths_ang": {"Si": "2.56 to 2.89", "species S": [2.57]}, "height_over_the_clean_face's_outermost_heavy_atom_ang": 0.0, "binding_energy_eV": {"r²SCAN": 453.86, "RPBE": 453.86, "PBEsol": 453.83}, "shifts": [{"from": "the substrate's own line", "eV": {"r²SCAN": 0.51, "RPBE": 0.47, "PBEsol": 0.47}, "initial-state_part_in_r²SCAN_eV": 0.84, "final-state_part_in_r²SCAN_eV": -0.33}], "in_r²SCAN": {"bader_charge_without_and_with_the_hole_e": [1.27, 0.87], "correction_for_the_hole's_images_already_included_eV": 0.0}}], "agreement_of_the_functionals": {"shifts_whose_sign_they_agree_on": 3, "shifts_whose_sign_they_disagree_on": 0, "their_mean_span": "0.12 eV, or 8% of the shifts' mean size"}, "clean_face's_top_atoms'_binding_energies_in_r²SCAN_eV": ["Ti bonded to 8 Si, 0.1 Å deep: 453.74", "Ti bonded to 10 Si, 2.2 Å deep: 453.35", "Ti bonded to 10 Si, 2.1 Å deep: 453.68"], "structure": {"about": "In Å, with z along the outward normal. The atoms with lines are numbered, and the rest of the species and the slab's nearest atoms follow.", "cell_ang": [[12.547, 0.0, 0.0], [-1.763, 12.492, 0.0], [0.0, 0.0, 21.0]], "atoms": ["S1 0.00 0.00 0.00", "C2 -1.58 -0.48 0.76", "Ti3 -0.11 0.02 -2.57", "H -2.40 0.09 0.34", "H -1.72 -1.54 0.52", "H -1.52 -0.36 1.84", "H -0.09 1.32 0.26", "Si -0.52 1.33 -4.72", "Si 0.76 -2.44 -2.65", "Si 0.42 -1.28 -4.77", "Si 1.78 1.96 -2.59", "Si -2.81 0.73 -2.67", "Si 2.69 -0.44 -2.61", "Si -0.96 2.74 -2.56", "Si -1.77 -2.34 -2.66", "Ti -2.28 -0.80 -4.69", "Ti 2.21 0.76 -4.79"]}, "run_times": ["the ground state of a slab in VASP, in PBEsol and then RPBE and then r²SCAN (102 atoms): 4,228 s on 16 vCPUs (AMD EPYC).", "a core hole of a slab in VASP, in PBEsol and then RPBE and then r²SCAN, 3 runs (102 atoms): 3,154 to 5,064 s each on 16 vCPUs (AMD EPYC, Intel Xeon)."]}